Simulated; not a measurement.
{"formula": "Zr2IrPt3Si4", "space_group": "P-4m2", "property": "orbital make-up of the electronic states", "method": {"name": "r²SCAN, with Löwdin's projections of the states", "program": "our DFT code", "known_error": "In our tests on 61 crystals, our DFT code and VASP agreed within 0.05 eV on a centre and 1 point on a share nine times in ten, but another choice of orbitals often changes a share by 10 to 60% of itself, and typically moves a centre by 0.1 eV, or by 0.3 for an early metal's d and 0.7 for a metal's p."}, "notes": ["Our DFT code projects the states on free atoms' orbitals, made orthogonal by Löwdin's method, and our own script averages over energy, so counts and shares are approximate.", "A shell's centre is the mean energy of the middle 80% of its filled states, over all its element's atoms, and its marks are the means around their 10% and 90% points. Its count includes its share of the bonds, so a formally empty shell has one too.", "Energies are from the Fermi level, and states are counted down to −12 eV, or −17 for Zr 4d and Si 3p. A shell may have gaps between its marks, so its centre is a mean and needn't be a level. Weight in a distant band can pull a mark far out, and the centre too.", "Densities of states are of both spins, and are converged to about 5%, except beside narrow peaks and in dips. Those at the Fermi level are averaged over about 0.1 eV, so beside a steep edge they take in its tail.", "The rest of the states lies in shells that aren't named, such as most elements' outer s, or in no orbital, as between the atoms. Most metals' empty p shells aren't projected on, so their neighbours' counts and shares take in part of that weight.", "These states are calculated without spin–orbit coupling, which would split Ir 5d and Pt 5d."], "structure": {"cell": {"a": 3.878, "c": 10.614}, "sites": [["Zr", "2g", 0, 0.5, 0.2237], ["Ir", "1a", 0, 0, 0], ["Pt", "1b", 0.5, 0.5, 0], ["Pt", "2g", 0, 0.5, 0.6383], ["Si", "1c", 0.5, 0.5, 0.5], ["Si", "1d", 0, 0, 0.5], ["Si", "2g", 0, 0.5, 0.8595]], "relaxed_in": "r²SCAN", "starting_structure": "a calculated one from the Alexandria database"}, "values": {"filled_shells": {"Zr 4d": {"electrons_per_atom": 3.0, "centre_eV": -2.73, "lower_mark_eV": -7.2, "upper_mark_eV": -0.6}, "Ir 5d": {"electrons_per_atom": 8.0, "centre_eV": -4.07, "lower_mark_eV": -7.2, "upper_mark_eV": -1.8}, "Pt 5d": {"electrons_per_atom": 8.9, "centre_eV": -5.08, "lower_mark_eV": -7.3, "upper_mark_eV": -2.6}, "Si 3p": {"electrons_per_atom": 2.9, "centre_eV": -4.81, "lower_mark_eV": -8.4, "upper_mark_eV": -1.2}}, "states_at_the_fermi_level_per_eV_per_atom": 0.16, "mean_states_per_eV_per_atom_in_ranges_from_the_fermi_level": {"−1.5 to 0 eV": 0.41, "−0.3 to 0 eV": 0.17, "0 to 0.3 eV": 0.16, "0 to 1.5 eV": 0.44}, "shares_at_the_fermi_level_percent": {"Zr 4d": 40, "Si 3p": 24, "Pt 5d": 11, "Ir 5d": 7, "the rest": 17}, "states_at_the_fermi_level_per_eV_per_atom_of_its_element": {"Zr 4d": 0.32, "Ir 5d": 0.11, "Pt 5d": 0.06, "Si 3p": 0.097}}, "ground_state": {"method": "r²SCAN", "program": "our DFT code", "energy_above_hull_meV_per_atom": 40, "magnetic_order": "none"}, "notes_on_the_results": {"notes": ["Within 1.5 eV of the Fermi level the density of states, per eV and atom and averaged over about 0.1 eV, is highest (1.01) at +0.90 eV. It stays above half of that from +0.68 to +1.08 eV. Within 1.5 eV of the Fermi level it is lowest (0.16) at +0.15 eV."]}, "run_times": {"this_property": ["Our DFT code, r²SCAN single point with density of states (10 atoms, 324 k-points, 2,023-point k-mesh for the density of states): 22 s on 16 vCPUs (AMD EPYC)."]}}